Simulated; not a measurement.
{"formula": "ScFe2", "space_group": "P6_3/mmc", "property": "a structure, formation energy and energy above competing phases from up to four learned potentials", "method": {"name": "a look by learned potentials, starting from the crystal as relaxed in r²SCAN", "program": "UPET 0.3.1; MACE 0.3.16; ASE 3.30", "run_in": "the learned potential PET-OMATPES", "as_run": ["Learned potentials relaxed the crystal again, with its symmetry kept, so the structure and all values here come from their relaxations and not from DFT's. They give no moments and no gap. This is PET-OMATPES's structure."], "in_general": "Up to four learned potentials, and not DFT, relax the crystal, its elements and its likeliest competing phases: PET-MAD 1.6 and PET-OMATPES, which learned r²SCAN, and PET-OMat and MACE-MPA-0, which learned PBE. The first that suits it gives the values. None has dispersion or tells magnetic orders apart. For nine in ten dense, nonmagnetic crystals, volume was within 1% of r²SCAN's, and energy above competing phases within 25 meV per atom. ASE relaxes each structure, and our own scripts compare their energies. A gas is taken as a solid, with a fixed correction to r²SCAN's gas in the potentials that learned that functional.", "caveats": ["In our tests against r²SCAN, PET-OMATPES's formation energies were typically 0.1 eV too high for each Fe (with a scatter of 0.15)."]}, "notes": ["potential | learned from | space group | volume (Å³ per atom) | formation energy (eV per atom) | height above the lowest mixture (meV per atom) | height above the formula's lowest other listed structure (meV per atom)", "In our tests against r²SCAN, PET-OMATPES's formation energies were typically 0.1 eV too high for each Fe (with a scatter of 0.15).", "Fixed settings of the potentials' relaxations of a crystal and its competing phases, unless a run says otherwise: BFGS moves the atoms and the cell together, in steps of up to 0.15 Å, until the forces are under 0.003 eV/Å or ten energies in a row lie within 0.04 meV per atom. It stops after 300 steps, or fewer in a cell of over 20 atoms, and has then settled only if its energy moved by under 2 meV per atom in the last fifth of those steps."], "structure": {"cell": {"a": 4.989, "c": 8.134}, "sites": [["Sc", "4f", "1/3", "2/3", 0.0631], ["Fe", "2a", 0, 0, 0], ["Fe", "6h", 0.8331, 0.6662, 0.25]], "relaxed_in": "r²SCAN", "starting_structure": "a calculated one from the Materials Project"}, "values": {"volume_in_a_learned_potential_at_its_own_relaxed_structure_in_Å³_per_atom": 14.62, "formation_energy_in_a_learned_potential_at_its_own_relaxed_structures_in_eV_per_atom": -0.157, "energy_above_competing_phases_in_a_learned_potential_at_its_own_relaxed_structures_in_meV_per_atom": 13}, "notes_on_the_results": {"notes": ["Learned potentials relaxed the crystal again, with its symmetry kept, so the structure and all values here come from their relaxations and not from DFT's. They give no moments and no gap. This is PET-OMATPES's structure.", "Relaxed ScFe₂: space group P6_3/mmc, 12 atoms in the primitive cell, 14.62 Å³ per atom, 5.93 g/cm³", "{\"group\": \"P6_3/mmc\", \"cell\": {\"a\": 4.986, \"c\": 8.15}, \"sites\": [[\"Sc\", \"4f\", \"1/3\", \"2/3\", 0.0632], [\"Fe\", \"2a\", 0, 0, 0], [\"Fe\", \"6h\", 0.833, 0.666, 0.25]]}", "Neighbours: Sc has 12 Fe (9 at 2.92 and 3 at 2.93 Å) and 4 Sc (1 at 3.04 and 3 at 3.06 Å). Fe1 has 6 Fe at 2.50 Å and 6 Sc at 2.92 Å [icosahedron]. Fe2 has 6 Fe (2 at 2.49 and 4 at 2.50 Å) and 6 Sc (4 at 2.92 and 2 at 2.93 Å) [icosahedron].", "PET-OMATPES | r²SCAN | P6_3/mmc | 14.62 | −0.157 | −84 | 13", "PET-OMat | PBE | P6_3/mmc | 14.06 | −0.250 | −91 | 22", "MACE-MPA-0 | PBE | P6_3/mmc | 14.36 | −0.241 | −84 | 32", "Each potential's energies are on its own scale. It relaxed the elements too, and the listed phases that were likeliest to compete: 6 compounds of other formulas and 2 other structures of this formula. In PET-OMATPES the energy above these competing phases is 13 meV per atom, which is the height above the lowest other listed structure.", "PET-MAD is left out, since it learned from calculations without spin. Given the above, the following numbers count as no result, and can be far off. PET-MAD gave a volume of 13.06 Å³ per atom, a formation energy of −0.482 eV per atom, a height of −130 meV per atom above the lowest mixture and a height of −16 meV per atom above the formula's lowest other listed structure.", "In PET-OMATPES, the lowest mixture is 89% ScFe₃ (structure by analogy, space group R-3m) and 11% elemental Sc (space group P6_3/mmc), by atoms. In PET-OMat, MACE-MPA-0 and PET-MAD, it is 83% ScFe₃ (structure by analogy, space group R-3m) and 17% Sc₃Fe (structure by analogy, space group Pnma), by atoms. In PET-OMATPES, PET-OMat and MACE-MPA-0, the formula's lowest other listed structure is ScFe₂ (from the Materials Project, space group Fd-3m). In PET-MAD, it is ScFe₂ (from the Materials Project, space group P6_3/mmc).", "Relaxing the crystal took 10 steps in PET-OMATPES (from PET-OMat's result), 6 steps in PET-OMat and 10 steps in MACE-MPA-0."]}, "run_times": {"this_calculation": ["The learned potentials MACE-MPA-0, PET-MAD, PET-OMat and PET-OMATPES, relaxation in each, 13 runs: from 21 s (1 atom) to 46 s (32 atoms) on 4 vCPUs (AMD EPYC), summing to 6.5 min."]}}